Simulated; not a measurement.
{"formula": "ZrSe2", "space_group": "P-3m1", "property": "Seebeck coefficient against doping and temperature", "of": {"carriers": "electrons"}, "method": {"name": "Boltzmann equation at a constant relaxation time, on HSE06's bands with spin–orbit coupling, as our own script fitted them to its levels and r²SCAN's", "program": "The DFT code and BoltzTraP2 26.3.1", "known_error": "In our tests on 16 doped crystals with gaps under 1 eV in r²SCAN, it missed 66 measured coefficients by 20 μV/K in the median, and nine in ten by under 70."}, "notes": ["BoltzTraP2 interpolated the bands from 303 k-points that symmetry leaves distinct, and misses further points near the edges by about 1 meV.", "Each mass is that of one parabolic band with as many electrons and the same conductivity or Seebeck coefficient. Those are of the electrons alone, and count the undoped crystal's own among them.", "The values without an axis are for grains of all orientations side by side.", "While one sign of carrier conducts, the coefficient depends on how the relaxation time changes with energy, and not on its length. The second set of values has scattering in proportion to the density of states, which in doped crystals missed measurements by more, nearly always falling short, and sometimes had the wrong sign.", "Doping only moves the Fermi level in the static crystal's bands, which is crude at 10²¹ per cm³. Phonon drag and polarons are left out, and whether the crystal can be so doped or so heated isn't calculated."], "caution": "Some of these results are doubtful; see the notes after them.", "structure": {"cell": {"a": 3.788, "c": 6.183}, "sites": [["Zr", "1a", 0, 0, 0], ["Se", "2d", "1/3", "2/3", 0.2537]], "relaxed_in": "r²SCAN+rVV10", "starting_structure": "a calculated one from the Materials Project"}, "values": {"net_doping_per_cm3": [1e+18, 1e+19, 1e+20, 1e+21], "seebeck_coefficient_microvolt_per_K": {"300 K": [-562, -365, -182, -69], "600 K": [-666, -472, -279, -120], "900 K": [-250, -513, -336, -157]}, "seebeck_coefficient_with_scattering_by_density_of_states_microvolt_per_K": {"300 K": [-500, -304, -127, -31], "600 K": [-589, -401, -211, -75], "900 K": [99, -415, -270, -112]}, "seebeck_coefficient_by_axis_microvolt_per_K": {"a": {"300 K": [-564, -368, -185, -71], "600 K": [-672, -476, -284, -123], "900 K": [-364, -523, -340, -160]}, "c": {"300 K": [-542, -345, -160, -27], "600 K": [-610, -426, -232, -64], "900 K": [288, -386, -276, -97]}}, "conductivity_over_relaxation_time_1e18_per_ohm_m_s": {"300 K": [0.052, 0.52, 5.1, 46], "600 K": [0.049, 0.48, 4.8, 44], "900 K": [0.11, 0.47, 4.5, 43]}, "conductivity_over_relaxation_time_by_axis_1e18_per_ohm_m_s": {"a": {"300 K": [0.069, 0.69, 6.8, 64], "600 K": [0.066, 0.66, 6.5, 63], "900 K": [0.14, 0.65, 6.3, 61]}, "c": {"300 K": [0.019, 0.19, 1.7, 8.8], "600 K": [0.014, 0.13, 1.3, 7.6], "900 K": [0.061, 0.11, 0.95, 6.4]}}, "undoped_seebeck_coefficient_microvolt_per_K": {"600 K": 12, "900 K": -2}, "undoped_seebeck_coefficient_with_scattering_by_density_of_states_microvolt_per_K": {"600 K": 409, "900 K": 286}, "undoped_seebeck_coefficient_by_axis_microvolt_per_K": {"a": {"600 K": -191, "900 K": -140}, "c": {"600 K": 558, "900 K": 429}}, "undoped_conductivity_over_relaxation_time_1e18_per_ohm_m_s": {"600 K": 0.0041, "900 K": 0.11}, "undoped_conductivity_over_relaxation_time_by_axis_1e18_per_ohm_m_s": {"a": {"600 K": 0.0045, "900 K": 0.12}, "c": {"600 K": 0.0034, "900 K": 0.079}}, "undoped_carriers_of_each_sign_per_cm3": {"600 K": 4e+16, "900 K": 1.1e+18}, "fermi_level_above_the_conduction_band_bottom_eV": {"300 K": [-0.1, -0.04, 0.03, 0.18], "600 K": [-0.27, -0.15, -0.02, 0.16], "900 K": [-0.41, -0.27, -0.09, 0.14]}, "conductivity_mass_in_electron_masses": {"300 K": [0.54, 0.54, 0.55, 0.62], "600 K": [0.58, 0.58, 0.59, 0.64], "900 K": [0.62, 0.62, 0.62, 0.66]}, "seebeck_mass_in_electron_masses": {"300 K": [1.7, 1.7, 1.8, 2.4], "600 K": [2.0, 2.0, 2.0, 2.2], "900 K": [2.1, 2.1, 2.1, 2.2]}, "highest_power_factor_over_relaxation_time_1e10_W_per_m_K2_s": {"300 K": 21, "600 K": 64, "900 K": 110}, "doping_at_that_power_factor_per_cm3": {"300 K": 1e+21, "600 K": 9e+20, "900 K": 1e+21}, "seebeck_coefficient_at_that_power_factor_microvolt_per_K": {"300 K": -69, "600 K": -124, "900 K": -157}, "with_a_coefficient_of_at_least_100_microvolt_per_K": {"highest_power_factor_over_relaxation_time_1e10_W_per_m_K2_s": {"300 K": 20}, "doping_at_that_power_factor_per_cm3": {"300 K": 4e+20}, "seebeck_coefficient_at_that_power_factor_microvolt_per_K": {"300 K": -101}}, "gap_of_these_bands_eV": 0.8}, "ground_state": {"method": "r²SCAN+rVV10", "program": "dft", "energy_above_hull_meV_per_atom": 0, "magnetic_order": "none"}, "notes_on_the_results": {"notes": ["The bands are r²SCAN's, corrected by a fit to HSE06's own levels at 62 k-points. Near the edges the fit misses a point that is left out of it by about 5 meV, on average.", "The bands have a gap of 0.80 eV, against a gap of 0.48 eV in r²SCAN with spin–orbit coupling.", "Within 0.3 eV of their bottom, the conduction bands have minima at L (3 valleys). Valleys with a barrier of under 15 meV between them count as one.", "The undoped crystal's own electrons and holes change the coefficient by 10 μV/K or more up to 10¹⁹ per cm³ at 900 K, and the second set's often at heavier doping and lower temperature too. Those values hang on the gap, and on giving electrons and holes the same relaxation time.", "The undoped values hang on the gap, and the coefficient above all on the assumption that electrons and holes have the same relaxation time. At 900 K the two sets disagree even in its sign, so the bands alone don't settle it. At 600 K they hold only for a perfect crystal, since a real one's defects can outnumber so few carriers. At 300 K the gap is too wide for the sums to give them.", "The highest power factor is sought among the dopings of 10¹⁷ to 10²¹ per cm³ that give the coefficient the carriers' own sign, and leave the Fermi level within 0.5 eV of the gap. At 300 and 900 K it is still rising at one of those limits. At 300 K its coefficient is under 100 μV/K in size, so the carriers' own conduction of heat would leave a poor thermoelectric.", "The remaining notes are on the crystal's structure and ground state.", "At its size, the gap in r²SCAN+rVV10 is typically 20 to 40% too narrow, by our tests, and can be under half the real one."]}, "run_times": {"this_property": ["r²SCAN single point, 2 runs (3 atoms): 1 s (144 k-points) and 2 s (576 k-points) on 4 vCPUs (AMD EPYC).", "r²SCAN single point with band energies, 3 runs (3 atoms, 320 k-points): from 2 s (bands at 33 k-points) to 4 s (bands at 12 k-points) on 4 vCPUs, summing to 9 s.", "r²SCAN+SOC single point with band energies, 4 runs (3 atoms, 288 k-points): from 11 s (bands at 24 k-points) to 26 s (bands at 126 k-points) on 4 vCPUs, summing to 75 s.", "r²SCAN+SOC single point with band energies (3 atoms, 288 k-points, bands at 156 k-points): 13 s on 16 vCPUs (AMD EPYC).", "Gaussian-process model of a hybrid's correction to the bands, 3 runs: 1 to 2 s each on 4 vCPUs (AMD EPYC), summing to 4 s.", "HSE06+SOC single point with band energies, 2 runs (3 atoms, 144 k-points, light settings): 3.4 min (bands at 17 k-points) and 3.6 min (bands at 21 k-points) on 16 vCPUs (AMD EPYC).", "BoltzTraP2, band interpolation and Boltzmann transport (3 atoms, 5 bands, 303 irreducible k-points): 5 s on 4 vCPUs (AMD EPYC).", "BoltzTraP2, band interpolation and search for valleys (3 atoms, 5 bands, 303 irreducible k-points): 4 s on 4 vCPUs (AMD EPYC).", "Together these used 2.0 vCPU-hours."]}}